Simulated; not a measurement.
{"material": "amorphous As₁₅Se₈₅", "family": "selector and phase-change alloys", "design": {"base": "Se", "second": "As", "second_percent": 15, "third": null, "third_percent": 0, "fourth": null, "fourth_percent": 0}, "nominal_atomic_percent": {"As": 15.0, "Se": 85.0}, "method": "A learned potential (a NEP) cooled 6 melts of about 100 atoms (starting temperature 1200 K) at 0.7 K/ps, under 0.3 GPa, and another, PET-MAD, annealed them. r²SCAN+rVV10 then relaxed each glass's atoms and volume at 0 K. The melts were cooled under a load, which was chosen to bring six trial glasses near their measured densities. So fast a quench leaves more disorder than a real glass has, and the composition may really crystallise or unmix. VASP then calculated the cells in r²SCAN+rVV10 at one k-point, without spin. A cell counts as relaxed if no force is over 0.15 eV/Å. A learned potential proposes how the ions follow a strain or a field, and directions in which it slides are pinned. That can leave one cell's modulus a fifth too high. The moduli are Voigt's averages, an upper bound. Neighbours are counted within 0.4 Å of the sum of their covalent radii but not across four-membered rings, and their means are over the atoms. The mean bond length averages each kind of bond's median. The formation energy is from the elements' crystals and molecules, whose runs had their own cutoff and k-meshes, with no correction. The electrons' responses are plain r²SCAN's. The spectrum is of independent electrons on a finer mesh, with the empty bands raised by HSE06's shift. Tauc's line is fitted where α is 100,000 to 400,000 per cm. The index is at 1550 nm, from that spectrum alone. The index leaves out the defects' absorption, below the Tauc gap or under 0.25 eV in r²SCAN. A nearly gapless cell's index can be a fifth from the others'.", "check_against_measurements": {"summary": "Against measurements on chalcogenide films and glasses, this method's mean error, and its root-mean-square error in a change, were: density 3% low and 4% (32 cases, and 1 with no value); Young's modulus 14% low and 20% (32 cases); index 7% high and 11% (18 cases); dielectric constant κ 4% high and 24% (8 cases, and 2 with no value); Tauc gap 22% low and 29% (27 cases). Over amorphous materials of all sorts, they were 1% high and 2% for 50 bond lengths, and 1% high and 13% for 53 coordination numbers. Between like materials the Tauc gap did no better than predicting no change. There were too few cases to judge dielectric constant κ. No formation energy or thermal conductivity was compared.", "properties": {"density": {"bar": "met", "least_change_taken_as_resolved": "10%"}, "Young's modulus": {"bar": "missed, with an error in a change of 20%, against a bar of 13% and 44% for predicting no change", "least_change_taken_as_resolved": "22%"}, "refractive index": {"bar": "missed, with an error in a change of 11%, against a bar of 3.5% and 22% for predicting no change", "least_change_taken_as_resolved": "13%"}, "mean bond length": {"bar": "missed, with an error in a change of 2.7% among films, against a bar of 2% and 22% for predicting no change", "least_change_taken_as_resolved": "4%"}, "mean coordination number": {"bar": "missed, with an error in a change of 13% (15% among films), against a bar of 10% and 69% for predicting no change", "least_change_taken_as_resolved": "17%"}}, "failed": {"Tauc gap, between like materials": "an error in a change of 29%, against a bar of 9% and 24% for predicting no change"}}, "remarks": ["Tauc's line is fitted to the cells' mean r²SCAN spectrum of independent electrons, raised by that much, where α is 100,000 to 400,000 cm⁻¹."], "density_g_per_cm3": {"mean": 4.246, "standard_error": 0.017, "cells": 6}, "youngs_modulus_gpa": {"mean": 12.039, "standard_error": 0.536, "cells": 6}, "refractive_index": {"mean": 2.725, "standard_error": 0.03, "cells": 4}, "static_dielectric_constant": {"mean": 9.398, "standard_error": 1.513, "cells": 2}, "tauc_gap_ev": {"mean": 1.42, "standard_error": 0.064, "cells": 4}, "mean_coordination": {"mean": 2.156, "standard_error": 0.009, "cells": 6}, "mean_bond_length_angstrom": {"mean": 2.385, "standard_error": 0.001, "cells": 6}, "formation_energy_ev_per_atom": {"mean": 0.051, "standard_error": 0.003, "cells": 6}, "reuss_lower_bound_on_youngs_modulus_gpa": 10.17, "neighbours": {"As": {"As": {"number": 0.022, "median_distance_angstrom": 2.605}, "Se": {"number": 3.011, "median_distance_angstrom": 2.423}}, "Se": {"As": {"number": 0.529, "median_distance_angstrom": 2.423}, "Se": {"number": 1.473, "median_distance_angstrom": 2.356}}}, "spectrum": {"note": "Near and below the gap it includes the defect states that so fast a quench leaves.", "photon_energy_ev": [0.4, 0.9, 1.4, 1.9, 2.4, 2.9, 3.4, 3.9, 4.4], "epsilon_2": [0.0, 1.348, 0.622, 1.318, 4.432, 6.543, 7.914, 8.519, 8.289]}, "notes_on_the_results": {"remarks": ["Cell 1 gave no response to a field. Its gap in r²SCAN is under 0.25 eV, which is too narrow for a finite field.", "Cell 2 gave no response to a field. Its gap in r²SCAN is under 0.25 eV, which is too narrow for a finite field.", "HSE06's highest filled and lowest empty levels at Γ, which may be a defect's, lie 0.20, 0.38, 1.48, 1.07 eV apart in the cells. It puts the six levels on each side of the gap 0.53 eV further apart, on average, than r²SCAN does.", "The cells' own indices are 2.696, 2.747, 2.796, 2.657, and those cells' mean density is 4.246 g/cm³."]}, "run_times": ["melt and quench on a learned NEP in LAMMPS, and an anneal on PET-MAD-S 1.6, 6 runs (97 to 104 atoms): 1,204 to 1,618 s each on 4 vCPUs (AMD EPYC).", "r²SCAN+rVV10 relaxation in VASP, 6 runs (97 to 104 atoms): 573 to 2,316 s each on 16 vCPUs (AMD EPYC).", "r²SCAN response to a field in VASP, with no result, 2 runs: 83 to 84 s each on 16 vCPUs (AMD EPYC, Intel Xeon).", "r²SCAN+rVV10 elastic constants in VASP, 6 runs (97 to 104 atoms): 740 to 921 s each on 16 vCPUs (AMD EPYC, Intel Xeon).", "HSE06 levels in VASP, 4 runs (97 to 104 atoms): 124 to 238 s each on 16 vCPUs (AMD EPYC, Intel Xeon).", "r²SCAN optical spectrum in VASP, 4 runs (97 to 104 atoms): 378 to 838 s each on 16 vCPUs (AMD EPYC, Intel Xeon).", "r²SCAN response to a field in VASP, 2 runs (97 to 104 atoms): 2,068 to 2,626 s each on 16 vCPUs (AMD EPYC).", "r²SCAN+rVV10 force constants in VASP, 2 runs (97 to 104 atoms): 512 to 602 s each on 16 vCPUs (AMD EPYC)."]}